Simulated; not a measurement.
{"formula": "Zr2TaC2", "space_group": "C2/c", "property": "surface energy and work function", "of": {"face": "(1 3 1)", "termination": "Ta, with Zr4C4 at 0.17 Å beneath it as cut"}, "method": {"name": "r²SCAN on a slab", "program": "dft", "known_error": "In our r²SCAN tests, work functions were 0.2 eV too low on average and up to 0.7 (37 faces of 16 crystals), and five elements' mean surface energies within 21% of measurement; compounds' are untested."}, "notes": ["The surface stress is rough: in our test on one face of a metal, it went from 0.8 to 1.9 N/m with the mesh and the thickness.", "The cut breaks 22.1 Zr–Ta (3.11 to 3.62 Å), 14.2 Zr–Zr (3.18 to 3.31 Å), 9.5 Zr–C (2.30 to 2.36 Å), 3.2 Ta–C (2.13 Å) and 1.6 Ta–Ta (3.03 Å) bonds per nm², for the two new faces together.", "The slab is bare and stoichiometric. A learned potential (PET-OMat) chose its cut and starting positions, from which r²SCAN relaxed it. A reconstruction may have been missed, and no other thickness was tried.", "The values leave out spin–orbit coupling."], "values": {"surface_energy_J_per_m2": 2.03, "work_function_eV": 3.69, "tensile_surface_stress_averaged_over_directions_N_per_m": 3.0, "outer_atoms_move_out_from_slab_middle_A": {"Ta": -0.27}}, "structure": {"cell": {"a": 5.589, "b": 9.951, "c": 5.581, "beta": 107.77}, "sites": [["Zr", "4e", 0, 0.0766, 0.25], ["Zr", "4e", 0, 0.7542, 0.25], ["Ta", "4e", 0, 0.4403, 0.25], ["C", "8f", 0.2377, 0.4188, 0.0005]], "relaxed_in": "r²SCAN", "starting_structure": "a calculated one from the Alexandria database", "slab": {"atoms": 50, "thickness_A": 11.7, "surface_cell": {"a": 7.36, "b": 9.02, "gamma": 107.8}}}, "ground_state": {"method": "r²SCAN", "program": "dft", "energy_above_hull_meV_per_atom": 48, "magnetic_order": "none"}, "run_times": {"this_property": ["The learned potential PET-OMat, first guess at the structure, which DFT may not use (10 atoms): 8 s on 4 vCPUs (AMD EPYC).", "The learned potential PET-OMat, screening and relaxations of candidate slabs, 3 runs (at most 112 atoms): from 43 s (1 face) to 3.0 min (17 faces) on 16 vCPUs, summing to 5.0 min.", "r²SCAN relaxation in a fixed cell, 4 runs (cell with vacuum): from 42 s (30 atoms, 49 k-points, 5 steps) to 78 s (60 atoms, 24 k-points, 5 steps) on 16 vCPUs (AMD EPYC), summing to 4.2 min.", "r²SCAN single point, 4 runs: from 46 s (30 atoms, 100 k-points, cell with vacuum) to 1.7 min (60 atoms, 54 k-points, cell with vacuum) on 16 vCPUs, summing to 4.9 min.", "r²SCAN single point, 3 runs (10 atoms): from 53 s (1,400 k-points) to 3.1 min (1,344 k-points) on 4 vCPUs, summing to 6.3 min.", "r²SCAN single point (50 atoms, 48 k-points, cell with vacuum): 5 s on one H100 GPU.", "Together these used 4.2 vCPU-hours and 5 s of an H100.", "These runs were for 4 cuts of its faces together."]}}